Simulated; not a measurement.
{"title": "H₂O breaking the Ge–Ge back bond of (*Ge)₃GeF, on Ge(111), with one F on each top Ge atom", "sort": "cleavage of a back bond", "process": "chemical etching, by neutral molecules or atoms in a vacuum, with no ions, light or solvent", "equation": "(*Ge)₃GeF + H₂O(g) → (*Ge)₂GeF(OH) + *GeH", "notation": "A star marks an atom that is bound to the rest of the solid, a dot a dangling bond, and (g) one molecule or atom in the gas.", "surface": "Ge(111), with one F on each top Ge atom. It was made from the H-ended face, with F in place of each H.", "molecules": ["H₂O, water"], "series": [{"series": "A molecule breaks one of a surface atom's bonds (the proton's relay: none; the surface: Ge(111), with one F on each top Ge atom; the site: 1; the bond: to *Ge (a back bond); the atom's end groups: F; the atom's bonds to the solid: 3)", "what_changes": "the etchant", "here": "H₂O"}, {"series": "A molecule breaks one of a surface atom's bonds (the etchant: H₂O; the proton's relay: none; the atom's end groups: F; the atom's bonds to the solid: 3; the kind of bond: one to the solid)", "what_changes": "the surface and its site, and where an atom has unlike bonds the one that breaks", "here": "Ge(111), with one F on each top Ge atom; site 1; (*Ge)₃GeF; bond to *Ge (a back bond)"}, {"series": "A molecule breaks one of a surface atom's bonds (the etchant: H₂O; the proton's relay: none; the surface: Ge(111), with one F on each top Ge atom; the site: 1; the atom's end groups at first: F; the kind of bond: one to the solid; the earlier steps' gas: F₂)", "what_changes": "the number of earlier steps on that atom", "here": "0, (*Ge)₃GeF, bond to *Ge (a back bond)"}, {"series": "A molecule breaks one of a surface atom's bonds (the etchant: H₂O; the proton's relay: none; the surface: Ge(111), with one X on each top Ge atom; the site: 1; the bond: to *Ge (a back bond); the atom's end groups: X; the atom's bonds to the solid: 3)", "what_changes": "the halogen X", "here": "F"}], "method": {"slab": "The slab was cut from the bulk crystal, with 3 bilayers and an H-capped back. The lowest bilayer and its H are held. For this record DFT relaxed all but the 27 held atoms of the slab's 72 (Ge₅₄H₉F₉), in a periodic cell of 12.00 by 12.00 Å at 120° (1.25 nm²) that is 25 Å high.", "dft": "Plane-wave PAW DFT, with a cutoff of 570 eV (around which the plane waves fade out), a 2×2 mesh of k-points shifted from Γ by 0.5 and 0.5 of a step, Gaussian smearing of 0.01 eV and a dipole correction. Each gas is one molecule in a box, at the same cutoff. Structures were converged on r²SCAN+rVV10's own forces, to 0.03 eV/Å unless a doubt says otherwise, by our optimiser, in which a learned potential only chooses the next point. Each energy is then a single point with a search for lower electronic states, magnetic ones included. The values in HSE06-D3(BJ), rev-vdW-DF2, RPBE and ωB97M-V are such single points on r²SCAN+rVV10's structures, and not those methods' own minima or saddles. RPBE has no dispersion term, so can put a state that dispersion binds, as it does a large adsorbed molecule, far too high. The values on a finer k-mesh are single points on the same structures.", "search": "Paths were searched with the potential PET-MAD (PET-MAD-S 1.6, learned from r²SCAN without spin), with D3(BJ) added. From 3 choices of reacting atoms it relaxed 100 poses with the bonds half made, tried to climb from 6 of them to saddles, and drove the bonds from 10 other starts, and found 16 paths, repeats included. One of the lowest paths was then tried in DFT. Each saddle has a negative curvature in DFT, and was followed down on both sides. A lower path, or another reaction altogether, may exist. Any barrier between the gas and the path's start wasn't searched for in DFT. Beside those counts, a second search from 26 new starts, with another learned potential, offered DFT no further path. The lowest product was also sought by a second search, from new starts.", "zero_point_terms": "They are harmonic, from the vibrations of 11 atoms at and around the reacting bonds, with all the others held.", "warnings": "The optimiser's points go through the program's interface for dynamics, which can warn of a trajectory's energy whenever the search jumps to an unrelated structure. A real change of electronic state at a given structure shows against its single point, and is then listed as a doubt."}, "known_errors": ["Where 17 saddles from the same search were set against experiments, mostly for small molecules on silicon and metals, r²SCAN+rVV10's energy from the gas was off by 0.38 eV on average (70% of their mean size), and too low in 16. Against seven measured activation energies of eliminations from silanes, halodisilanes and germanes in the gas, r²SCAN+rVV10 with zero-point terms was off by 0.18 eV on average (8%), and missed our mark on the changes between like reactions (0.28 eV off, or about 100% of their mean size). On those molecules ωB97M-V (7%) and CCSD(T) (5%) met our marks. The highest step of one atom's removal didn't predict the measured activation energies of eight whole etches of Si and SiO₂, and missed our mark. Three of those, all by halogens or their atoms, had a stage for which no path to a stable product was found, and the other five were off by 0.8 eV on average (about 80%).", "In a random 44 steps with a whole barrier, a harder search from another seed moved that by a mean 0.04 eV (3%), and lowered no highest saddle by over 0.05 eV, but in two it found only a barrier 0.3 or 0.5 eV (5 or 48%) higher. Of eight with a partial or stray path, it lowered one by 1.05 eV (75% of those barriers' mean). Of 11 with no barrier, it gave a saddle in one. ", "Energies are electronic ones, extrapolated to no smearing, with no zero-point, thermal or entropy terms and no spin–orbit coupling. They hold for this slab and coverage, and the slab's size wasn't varied for this case."], "reacting_bonds": {"mechanism_searched": "The reacting Ge atom gains OH, and the Ge atom from which it parts gains H.", "site_and_mechanism": "directly", "bonds_to_form": ["Ge46–O73", "Ge39–H74"], "bonds_to_break": ["O73–H74", "Ge46–Ge39"]}, "outcome": "One saddle was found on the path.", "values": [{"quantity": "barrier", "definition": "The energy of the saddle less that of the path's start.", "eV": {"r²SCAN+rVV10": 1.85, "HSE06-D3(BJ)": 2.01, "rev-vdW-DF2": 1.84, "RPBE": 1.94, "ωB97M-V": 2.06, "r²SCAN+rVV10 on a finer k-mesh": 1.85}, "agreement": "The slab's 4 methods with dispersion span 0.22 eV, or 12% of r²SCAN+rVV10's value.", "zero_point_term_to_add_eV": {"r²SCAN+rVV10": -0.15}}, {"quantity": "saddle's energy from the gas", "definition": "The energy of the saddle less that of the reactants apart. It's negative where the saddle lies below the gas's level.", "eV": {"r²SCAN+rVV10": 1.28, "HSE06-D3(BJ)": 1.55, "rev-vdW-DF2": 1.38, "RPBE": 1.96, "ωB97M-V": 1.47, "r²SCAN+rVV10 on a finer k-mesh": 1.27}, "agreement": "The slab's 4 methods with dispersion agree on the sign, and span 0.27 eV, or 21% of r²SCAN+rVV10's value. RPBE, without dispersion, has the same sign as r²SCAN+rVV10.", "zero_point_term_to_add_eV": {"r²SCAN+rVV10": -0.07}}, {"quantity": "reverse barrier", "definition": "The energy of the saddle less that of the path's end.", "eV": {"r²SCAN+rVV10": 0.83, "HSE06-D3(BJ)": 0.88, "rev-vdW-DF2": 0.8, "RPBE": 0.87, "ωB97M-V": 0.97, "r²SCAN+rVV10 on a finer k-mesh": 0.83}, "agreement": "The slab's 4 methods with dispersion span 0.17 eV, or 20% of r²SCAN+rVV10's value.", "zero_point_term_to_add_eV": {"r²SCAN+rVV10": -0.06}}, {"quantity": "adsorption energy", "definition": "The energy of the path's start less that of the reactants apart. It's negative where the gas binds, before it reacts. Only places near the reacting sites were searched.", "eV": {"r²SCAN+rVV10": -0.57, "HSE06-D3(BJ)": -0.45, "rev-vdW-DF2": -0.46, "RPBE": 0.02, "ωB97M-V": -0.59, "r²SCAN+rVV10 on a finer k-mesh": -0.58}, "agreement": "The slab's 4 methods with dispersion agree on the sign, and span 0.14 eV, or 25% of r²SCAN+rVV10's value.", "zero_point_term_to_add_eV": {"r²SCAN+rVV10": 0.08}}, {"quantity": "reaction energy", "definition": "The energy of the path's end less that of the reactants apart. It's negative where the step releases energy. The product is the minimum in which this path ends, and may not be the lowest.", "eV": {"r²SCAN+rVV10": 0.45, "HSE06-D3(BJ)": 0.67, "rev-vdW-DF2": 0.58, "RPBE": 1.1, "ωB97M-V": 0.5, "r²SCAN+rVV10 on a finer k-mesh": 0.45}, "agreement": "The slab's 4 methods with dispersion agree on the sign, and span 0.22 eV, or 49% of r²SCAN+rVV10's value. RPBE, without dispersion, has the same sign as r²SCAN+rVV10.", "zero_point_term_to_add_eV": {"r²SCAN+rVV10": -0.01}}], "rate_constants": {"about": "log₁₀ of rates in s⁻¹ over one saddle at one site, by harmonic transition-state theory. Each takes its method's energies, and r²SCAN+rVV10's quantum vibrations of the atoms that the zero-point terms cover, with those under 50 cm⁻¹ raised to that. The spread is that of the methods with dispersion. It isn't the whole error, since tunnelling, other paths, anharmonic motion and the other atoms' entropy are left out. None is given where a barrier is too low for the theory, or from a molecule that the method binds by under 3kT. They haven't been checked against measurements, and aren't rates of growth or etching.", "tables": [{"of": "From the gas over the saddle. It's for a free site and an ideal gas at 1 Torr, and holds while adsorbed molecules mostly desorb again. None is given where they would mostly fill the site.", "rates": [{"celsius": 25, "log10_per_second": {"r²SCAN+rVV10": -18.2, "HSE06-D3(BJ)": -22.8, "rev-vdW-DF2": -19.9, "RPBE": -29.7, "ωB97M-V": -21.5}, "spread_in_decades": 4.6}, {"celsius": 250, "log10_per_second": {"r²SCAN+rVV10": -9.5, "HSE06-D3(BJ)": -12.2, "rev-vdW-DF2": -10.5, "RPBE": -16.1, "ωB97M-V": -11.4}, "spread_in_decades": 2.7}, {"celsius": 600, "log10_per_second": {"r²SCAN+rVV10": -4.8, "HSE06-D3(BJ)": -6.3, "rev-vdW-DF2": -5.4, "RPBE": -8.7, "ωB97M-V": -5.9}, "spread_in_decades": 1.5}]}, {"of": "From the path's start over the saddle. The molecule can desorb instead, so this doesn't rank gases by how readily they react.", "rates": [{"celsius": 25, "log10_per_second": {"r²SCAN+rVV10": -16.6, "HSE06-D3(BJ)": -19.2, "rev-vdW-DF2": -16.5, "RPBE": null, "ωB97M-V": -20.1}, "spread_in_decades": 3.6}, {"celsius": 250, "log10_per_second": {"r²SCAN+rVV10": -4.4, "HSE06-D3(BJ)": -5.8, "rev-vdW-DF2": -4.3, "RPBE": null, "ωB97M-V": -6.4}, "spread_in_decades": 2.1}, {"celsius": 600, "log10_per_second": {"r²SCAN+rVV10": 2.2, "HSE06-D3(BJ)": 1.3, "rev-vdW-DF2": 2.2, "RPBE": null, "ωB97M-V": 1.0}, "spread_in_decades": 1.2}]}, {"of": "Backwards from the path's end over the saddle.", "rates": [{"celsius": 25, "log10_per_second": {"r²SCAN+rVV10": -0.7, "HSE06-D3(BJ)": -1.5, "rev-vdW-DF2": -0.1, "RPBE": -1.3, "ωB97M-V": -3.0}, "spread_in_decades": 2.9}, {"celsius": 250, "log10_per_second": {"r²SCAN+rVV10": 5.0, "HSE06-D3(BJ)": 4.5, "rev-vdW-DF2": 5.3, "RPBE": 4.7, "ωB97M-V": 3.6}, "spread_in_decades": 1.7}, {"celsius": 600, "log10_per_second": {"r²SCAN+rVV10": 8.0, "HSE06-D3(BJ)": 7.8, "rev-vdW-DF2": 8.2, "RPBE": 7.8, "ωB97M-V": 7.2}, "spread_in_decades": 1.0}]}]}, "notes": ["A separate search over sites and conformers found no product of this equation alone that lies more than 0.05 eV below this path's."], "states": {"about": "All of these are r²SCAN+rVV10's, unless a key names another method. An atom's number is its place in the cell, and a bonded neighbour is any atom within about 1.3 times the sum of the covalent radii, which at a saddle can be a mere contact. Energies count from the surface before the step, with any arriving gas far away. An imaginary wavenumber is from DFT's curvature along a direction that the optimiser's model gave, so its size is a lower limit. Stiff vibrations are the harmonic ones above 1300 cm⁻¹, of the atoms around the reacting bonds alone. Bader's charges are left out where their basins were doubtful, and on a slab with covalent bonds between like atoms, where their signs can mislead. Löwdin's are on another scale, and are too positive by the electrons that their orbitals miss, as their mean shows. A slab's gap and edges are those of the whole thin slab at its k-points, surface states and underside included, so they aren't the material's own. Those points omit Γ, so they can overstate even the slab's gap, and serve only to compare states. Where a molecule has no bound empty level, its LUMO is a state of its box. The dipole is the whole cell's, and is positive where its positive end is on top.", "in_order": [{"state": "the surface before the step", "is": "a minimum", "lengths_Å": {"Ge46–Ge39": 2.43}, "bonded_neighbours_Å": {"Ge39": "Ge54 2.43, Ge46 2.43, Ge48 2.43, Ge30 2.45", "Ge46": "F64 1.73, Ge40 2.43, Ge39 2.43, Ge37 2.43"}, "loewdin_charges_e": {"Ge39": -0.07, "Ge46": 0.65, "mean of all atoms": 0.03}, "gap_eV": {"r²SCAN+rVV10": 1.37, "HSE06-D3(BJ)": 1.73}, "band_edges_from_the_vacuum_eV": {"r²SCAN+rVV10": {"highest_filled": -7.38, "lowest_empty": -6.01}, "HSE06-D3(BJ)": {"highest_filled": -7.7, "lowest_empty": -5.97}}, "dipole_e_Å": -1.93}, {"state": "the arriving gas", "is": "a molecule of H₂O", "lengths_Å": {"O73–H74": 0.96}, "stiff_vibrations_per_cm": [1643, 3811, 3912], "bonded_neighbours_Å": {"O73": "H74 0.96, H75 0.96", "H74": "O73 0.96"}, "loewdin_charges_e": {"O73": -0.73, "H74": 0.43, "mean of all atoms": 0.04}, "homo_lumo_gap_eV": {"r²SCAN+rVV10": 7.22, "HSE06-D3(BJ)": 7.97}}, {"state": "the path's start", "is": "a minimum", "energy_eV": -0.57, "lengths_Å": {"Ge46–O73": 2.89, "Ge39–H74": 3.59, "O73–H74": 0.97, "Ge46–Ge39": 2.43}, "stiff_vibrations_per_cm": [1638, 3687, 3827], "bonded_neighbours_Å": {"Ge39": "Ge54 2.42, Ge48 2.43, Ge46 2.43, Ge30 2.47", "Ge46": "F64 1.75, Ge37 2.42, Ge40 2.43, Ge39 2.43", "O73": "H75 0.96, H74 0.97", "H74": "O73 0.97"}, "loewdin_charges_e": {"Ge39": -0.05, "Ge46": 0.65, "O73": -0.71, "H74": 0.43, "mean of all atoms": 0.03}, "gap_eV": {"r²SCAN+rVV10": 1.37, "HSE06-D3(BJ)": 1.73}, "dipole_e_Å": -1.56}, {"state": "the saddle", "is": "a saddle", "energy_eV": 1.28, "lengths_Å": {"Ge46–O73": 1.83, "Ge39–H74": 1.68, "O73–H74": 1.36, "Ge46–Ge39": 3.28}, "angles_deg": {"H74–O73–Ge46": 82, "Ge39–Ge46–O73": 66, "O73–H74–Ge39": 173, "Ge46–Ge39–H74": 35}, "imaginary_wavenumber_per_cm": 745, "stiff_vibrations_per_cm": [3704], "bonded_neighbours_Å": {"Ge39": "H74 1.68, Ge48 2.40, Ge54 2.40, Ge30 2.42", "Ge46": "F64 1.75, O73 1.83, Ge37 2.41, Ge40 2.42", "O73": "H75 0.97, Ge46 1.83", "H74": "Ge39 1.68"}, "loewdin_charges_e": {"Ge39": -0.2, "Ge46": 0.95, "O73": -0.62, "H74": 0.18, "mean of all atoms": 0.03}, "gap_eV": {"r²SCAN+rVV10": 1.31, "HSE06-D3(BJ)": 1.68}, "dipole_e_Å": -1.65}, {"state": "the path's end", "is": "a minimum", "energy_eV": 0.45, "lengths_Å": {"Ge46–O73": 1.77, "Ge39–H74": 1.54, "O73–H74": 2.42, "Ge46–Ge39": 3.34}, "stiff_vibrations_per_cm": [2043, 3772], "bonded_neighbours_Å": {"Ge39": "H74 1.54, Ge48 2.41, Ge54 2.41, Ge30 2.41", "Ge46": "F64 1.75, O73 1.77, Ge40 2.44, Ge37 2.45", "O73": "H75 0.97, Ge46 1.77", "H74": "Ge39 1.54"}, "loewdin_charges_e": {"Ge39": 0.09, "Ge46": 1.0, "O73": -0.71, "H74": -0.07, "mean of all atoms": 0.03}, "gap_eV": {"r²SCAN+rVV10": 1.42, "HSE06-D3(BJ)": 1.79}, "dipole_e_Å": -1.67}]}, "structures": {"about": "Positions in Å of the reacting groups and the atoms that hold them, with the vacuum along +z. The minima and saddles are r²SCAN+rVV10's. The slab is periodic in its plane, so two bonded atoms may be printed a cell apart.", "the path's start": "Ge30 4.00 4.62 11.65; Ge37 2.01 8.06 14.01; Ge39 4.01 4.62 14.12; Ge40 6.01 8.06 14.10; Ge46 3.99 6.94 14.85; Ge48 6.01 3.40 14.77; Ge54 2.00 3.45 14.81; F64 3.71 7.22 16.55; O73 6.00 5.83 16.60; H74 6.04 4.98 17.06; H75 5.88 6.50 17.28", "the saddle": "Ge30 4.00 4.65 11.60; Ge37 1.94 8.10 14.10; Ge39 4.01 4.66 14.02; Ge40 6.07 8.11 14.07; Ge46 4.01 7.70 15.27; Ge48 5.94 3.42 14.72; Ge54 2.08 3.42 14.73; F64 4.04 9.05 16.38; O73 3.94 6.37 16.53; H74 4.05 5.57 15.44; H75 4.69 6.32 17.14", "the path's end": "Ge30 4.00 4.52 11.51; Ge37 1.99 8.16 14.14; Ge39 4.01 4.57 13.91; Ge40 6.03 8.17 14.13; Ge46 4.01 7.57 15.38; Ge48 6.01 3.55 14.79; Ge54 2.01 3.55 14.79; F64 4.01 8.83 16.60; O73 4.00 6.09 16.36; H74 4.01 6.10 13.94; H75 4.05 6.28 17.31"}, "run_times": ["r²SCAN+rVV10 relaxation, with the learned potential PET-MAD choosing the steps, 7 runs (72 to 75 atoms): 61 to 407 s each on 16 vCPUs (AMD EPYC, Intel Xeon).", "r²SCAN+rVV10 single point, with a search for lower electronic states, 11 runs (72 to 75 atoms): 125 to 1,175 s each on 16 vCPUs (AMD EPYC, Intel Xeon).", "search for the step's paths with the learned potential PET-MAD and D3(BJ) (75 atoms): 759 s on 16 vCPUs (AMD EPYC).", "starts for a second search with the learned potential PET-MAD and D3(BJ) (75 atoms): 219 s on 8 vCPUs (AMD EPYC).", "searches for saddles and their ends with a learned potential, and not DFT (75 atoms): 57 s on one shared H100.", "r²SCAN+rVV10 relaxation of a molecule in the DFT code, with the learned potential PET-MAD choosing the steps (3 atoms): 12 s on 8 vCPUs (AMD EPYC).", "r²SCAN+rVV10 single point of a molecule in the DFT code, with a search for lower electronic states, 2 runs (3 atoms): 12 to 22 s each on 8 vCPUs (AMD EPYC).", "r²SCAN+rVV10 search for saddles and their ends in the DFT code, with the learned potential PET-MAD choosing the steps (75 atoms): 585 s on 16 vCPUs (AMD EPYC).", "search for the lowest product with the learned potential PET-MAD and D3(BJ) (75 atoms): 202 s on 16 vCPUs (Intel Xeon).", "first guesses at the step's saddles with the learned potential PET-MAD and D3(BJ) (75 atoms): 190 s on 16 vCPUs (AMD EPYC).", "relaxations with a learned potential, and not DFT (75 atoms): 20 s on one shared H100.", "checks of the proposed structures with the learned potential PET-MAD and D3(BJ) (75 atoms): 21 s on 8 vCPUs (AMD EPYC).", "rev-vdW-DF2 single point of a molecule in the DFT code, with a search for lower electronic states (3 atoms): 13 s on 8 vCPUs (AMD EPYC).", "RPBE single point of a molecule in the DFT code, with a search for lower electronic states (3 atoms): 6 s on 8 vCPUs (AMD EPYC).", "HSE06-D3(BJ) single point of a molecule in the DFT code, with a search for lower electronic states (3 atoms): 12 s on 8 vCPUs (AMD EPYC).", "ωB97M-V single point of a molecule in the DFT code, with a search for lower electronic states (3 atoms): 32 s on 8 vCPUs (AMD EPYC).", "rev-vdW-DF2 single point, with a search for lower electronic states (72 atoms): 90 s on 16 vCPUs (AMD EPYC).", "RPBE single point, with a search for lower electronic states (72 atoms): 95 s on 16 vCPUs (Intel Xeon).", "HSE06-D3(BJ) single point, with a search for lower electronic states (72 atoms): 27 s on one H100.", "ωB97M-V single point, with a search for lower electronic states (72 atoms): 59 s on one H100.", "rev-vdW-DF2 single points on 3 structures in the DFT code, with a search for lower electronic states (75 atoms): 256 s on 16 vCPUs (AMD EPYC).", "RPBE single points on 3 structures in the DFT code, with a search for lower electronic states (75 atoms): 229 s on 16 vCPUs (AMD EPYC).", "HSE06-D3(BJ) single points on 3 structures in the DFT code, with a search for lower electronic states (75 atoms): 3,303 s on 16 vCPUs (AMD EPYC).", "ωB97M-V single points on 3 structures in the DFT code, with a search for lower electronic states (75 atoms): 7,508 s on 16 vCPUs (AMD EPYC).", "a run of the DFT code that needed more memory (75 atoms): 2,270 s on 16 vCPUs (Intel Xeon).", "r²SCAN+rVV10 single points on 3 structures in the DFT code, with a search for lower electronic states (75 atoms): 1,812 s on 32 vCPUs (Intel Xeon).", "r²SCAN+rVV10 force constants by finite differences in the DFT code, 4 runs (72 to 75 atoms): 850 to 2,218 s each on 16 vCPUs (AMD EPYC, Intel Xeon).", "r²SCAN+rVV10 force constants by finite differences in the DFT code (3 atoms): 34 s on 8 vCPUs (AMD EPYC)."]}